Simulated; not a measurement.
{"formula": "Cs5BiH2", "space_group": "Cmcm", "property": "orbital make-up of the electronic states", "method": {"name": "r²SCAN+rVV10, with Löwdin's projections of the states", "program": "our DFT code", "known_error": "In our tests on 61 crystals, our DFT code and VASP agreed within 0.05 eV on a centre and 1 point on a share nine times in ten, but another choice of orbitals often changes a share by 10 to 60% of itself, and typically moves a centre by 0.1 eV, or by 0.3 for an early metal's d and 0.7 for a metal's p."}, "notes": ["Our DFT code projects the states on free atoms' orbitals, made orthogonal by Löwdin's method, and our own script averages over energy, so counts and shares are approximate.", "A shell's centre is the mean energy of the middle 80% of its filled states, over all its element's atoms, and its marks are the means around their 10% and 90% points. Its count includes its share of the bonds, so a formally empty shell has one too.", "Energies are from the valence-band top, and states are counted down to −12 eV, or −17 for Cs 5p, Bi 6s and Bi 6p. A shell may have gaps between its marks, so its centre is a mean and needn't be a level. Weight in a distant band can pull a mark far out, and the centre too.", "The shares of the highest filled and the lowest empty state are means over any states that are degenerate with them. Those within 0.3 eV can differ, since a flatter band nearby can outweigh that state.", "The empty d shell of Cs isn't projected on, so the other atoms' shares take in part of that weight.", "These states are calculated without spin–orbit coupling, which would split Bi 6p and Cs 5p.", "The remaining notes are on the crystal's structure and ground state.", "Without spin–orbit coupling, the gap in r²SCAN+rVV10 of a compound of Pb, Bi or Po can be far wider than the real one, as it is in PbTe and Bi₂Te₃.", "With spin–orbit coupling a gap in r²SCAN+rVV10 is usually too narrow, so it needn't be nearer the real one than the gap without."], "caution": "Some of these results are doubtful; see the notes after them.", "structure": {"cell": {"a": 6.502, "b": 14.157, "c": 15.276}, "sites": [["Cs", "4c", 0, 0.2068, 0.25], ["Cs", "8f", 0, 0.0445, 0.6214], ["Cs", "8f", 0, 0.3522, 0.5315], ["Bi", "4c", 0, 0.4938, 0.25], ["H", "8f", 0, 0.1553, 0.0458]], "relaxed_in": "r²SCAN+rVV10", "starting_structure": "a calculated one from the Alexandria database"}, "values": {"filled_shells": {"Cs 5p": {"electrons_per_atom": 6.0, "centre_eV": -10.04, "lower_mark_eV": -10.5, "upper_mark_eV": -9.6}, "Bi 6s": {"electrons_per_atom": 1.8, "centre_eV": -8.87, "lower_mark_eV": -10.2, "upper_mark_eV": -8.6}, "Bi 6p": {"electrons_per_atom": 4.7, "centre_eV": -0.32, "lower_mark_eV": -0.6, "upper_mark_eV": -0.1}, "H 1s": {"electrons_per_atom": 1.6, "centre_eV": -2.27, "lower_mark_eV": -2.9, "upper_mark_eV": -2.0}}, "shares_within_0.3_eV_of_the_valence_band_top_percent": {"Bi 6p": 81, "H 1s": 1, "the rest": 17}, "shares_within_0.3_eV_of_the_conduction_band_bottom_percent": {"Bi 6p": 7, "H 1s": 7, "Bi 6s": 5, "the rest": 81}, "shares_of_the_highest_filled_state_percent": {"Bi 6p": 90, "H 1s": 1, "the rest": 9}, "shares_of_the_lowest_empty_state_percent": {"H 1s": 16, "Bi 6s": 6, "the rest": 78}}, "ground_state": {"method": "r²SCAN+rVV10", "program": "our DFT code", "energy_above_hull_meV_per_atom": 43, "magnetic_order": "none"}, "notes_on_the_results": {"notes": ["The highest energy at which Cs 5p holds most of the states is −9.39 eV, and the next band begins 0.45 eV above that.", "The rest of the states lies in shells that aren't named, such as most elements' outer s, or in no orbital, as between the atoms. At the conduction-band bottom it is so large that the named shells are a poor description. Most metals' empty p shells aren't projected on, so their neighbours' counts and shares take in part of that weight."]}, "run_times": {"this_property": ["Our DFT code, r²SCAN+rVV10 single point with density of states (16 atoms, 75 k-points, 400-point k-mesh for the density of states): 98 s on 16 vCPUs (Intel Xeon)."]}}